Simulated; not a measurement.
{"formula": "BaAgSeF", "space_group": "P4/nmm", "property": "core-level shift in X-ray photoemission", "of": {"line": "Ba 3d", "reference": "barium, in space group 229"}, "method": {"name": "r²SCAN without spin–orbit coupling, with a core electron taken out of one atom in a supercell of 64 atoms, and the valence electrons relaxed (ΔSCF). Our own script subtracts the reference crystal's result", "program": "VASP 6.6.1, with our DFT code and pydefect 0.10.1 for a charged supercell's images", "known_error": "Our only tests on halides were five lines of Cl, Br and I, whose shifts lay from 0.3 eV below rough measured ones to 1.7 above them, and in oxides with a gap most shifts were about 1 eV too high."}, "notes": ["The hole leaves the supercell charged. The screening part includes a correction of +0.36 eV for its periodic images, with the electrons' permittivity of 4.3 to 5.5 that our DFT code gives in r²SCAN.", "Counted from the valence band's top, as the known error's measurements of such crystals are too, a shift tells as much of that top as of the atom's charge. Counted from the Fermi level, as most spectra are, the line would lie higher by up to that top's real distance from the conduction band. The top is r²SCAN's, whose error differs between kinds of state, so a small shift between two crystals with unlike tops may be the functional's.", "A positive shift is a higher binding energy than the reference's. The initial-state part is from the level's depth in the ground state, and the screening part is positive where the hole is screened less well than in the reference. Satellites, vibrations and surfaces are left out.", "The level's depth is from the crystal's own cell, and the screening part from two runs of the supercell with the same settings, with the hole and without. There the hole's atom is a species of its own, and the others may have softer PAW files.", "The reference was calculated at its measured structure.", "The remaining notes are on the crystal's structure and ground state.", "r²SCAN puts Cu's and Ag's filled d levels too high, so such a compound's gap is typically 0.6 to 1.1 eV too narrow, and can close."], "structure": {"origin_choice": 2, "cell": {"a": 4.354, "c": 9.489}, "sites": [["Ag", "2a", 0.75, 0.25, 0], ["Ba", "2c", 0.25, 0.25, 0.3411], ["Se", "2c", 0.25, 0.25, 0.8185], ["F", "2b", 0.75, 0.25, 0.5]], "relaxed_in": "r²SCAN", "starting_structure": "a calculated one from the Materials Project"}, "values": {"binding_energy_from_the_valence_band_top_eV": 779.85, "binding_energy_shift_eV": -0.65, "initial_state_part_eV": -2.35, "screening_part_eV": 1.7, "counted_from": "the valence band's top", "reference_counted_from": "the Fermi level"}, "ground_state": {"method": "r²SCAN", "program": "our DFT code", "energy_above_hull_meV_per_atom": 0, "magnetic_order": "none"}, "run_times": {"this_property": ["Our DFT code, r²SCAN DFPT permittivity and Born charges with their ground state (8 atoms, 100 k-points, further k-points of its own for the field's response): 16 s on 16 vCPUs (AMD EPYC).", "pydefect, image-charge correction: 1 s on 4 vCPUs (Intel Xeon).", "Its runs, timed or not, include those on its reference."]}}